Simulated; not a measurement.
{"formula": "La3Ag3Ga8", "space_group": "Immm", "property": "Bader charges", "method": {"name": "r²SCAN, with Bader's analysis of the density", "program": "our DFT code", "known_error": "In our tests on over 100 crystals, our DFT code's and VASP's mean charges of an element differed by 0.01 e in the median, and by about 0.3 e at most, in perchlorates, where our DFT code's match a calculation with all the electrons."}, "notes": ["Sites are numbered by element in the order of the structure's list, and are given only where an element's atoms differ by 0.05 e or more.", "A Bader charge is not an oxidation state: in a salt it's usually smaller, and in an alloy it also counts how the atoms share the space.", "Our own script averages the atoms' charges, and gives any maximum of the density on a bond between two like atoms of a non-metal or metalloid to those atoms.", "Electrons between the atoms, as in an electride, count as an atom's unless the density has a maximum there."], "values": {"mean_charges_e": {"La": 1.42, "Ag": -0.38, "Ga": -0.39}, "charges_of_unlike_sites_e": {"Ag1": -0.34, "Ag2": -0.4, "Ga1": -0.35, "Ga2": -0.43}, "mean_basin_volumes_Å3": {"La": 22.4, "Ag": 20.7, "Ga": 19.7}}, "structure": {"cell": {"a": 4.454, "b": 9.522, "c": 13.519}, "sites": [["La", "2a", 0, 0, 0], ["La", "4i", 0, 0, 0.3016], ["Ag", "2d", 0.5, 0, 0.5], ["Ag", "4h", 0, 0.1977, 0.5], ["Ga", "8l", 0, 0.278, 0.1447], ["Ga", "8l", 0, 0.3658, 0.3405]], "relaxed_in": "r²SCAN", "starting_structure": "a calculated one from the Alexandria database"}, "ground_state": {"method": "r²SCAN", "program": "our DFT code", "energy_above_hull_meV_per_atom": 33, "magnetic_order": "none"}, "run_times": {"this_property": ["Our DFT code, r²SCAN single point with Bader charges (14 atoms, 324 k-points): 17 s on 16 vCPUs (AMD EPYC)."]}}